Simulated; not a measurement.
{"formula": "CuN3", "space_group": "I4_1/amd", "property": "Seebeck coefficient against doping and temperature", "of": {"carriers": "electrons"}, "method": {"name": "Boltzmann equation at a constant relaxation time, on r²SCAN's bands with spin–orbit coupling and without rVV10", "program": "The DFT code and BoltzTraP2 26.3.1"}, "notes": ["BoltzTraP2 interpolated the bands from 148 k-points that symmetry leaves distinct, and misses further points near the edges by about 1 meV.", "Each mass is that of one parabolic band with as many electrons and the same conductivity or Seebeck coefficient. Those are of the electrons alone, and count the undoped crystal's own among them.", "The values without an axis are for grains of all orientations side by side.", "While one sign of carrier conducts, the coefficient depends on how the relaxation time changes with energy, and not on its length. The second set of values has scattering in proportion to the density of states, which in doped crystals missed measurements by more, nearly always falling short, and sometimes had the wrong sign.", "Doping only moves the Fermi level in the static crystal's bands, which is crude at 10²¹ per cm³. Phonon drag and polarons are left out, and whether the crystal can be so doped or so heated isn't calculated.", "The remaining notes are on the crystal's structure and ground state.", "r²SCAN makes azides too stable beside N₂. So an azide can seem stable though the real one would release energy by giving off N₂."], "caution": "Some of these results are doubtful; see the notes after them.", "values": {"net_doping_per_cm3": [1e+18, 1e+19, 1e+20, 1e+21], "seebeck_coefficient_microvolt_per_K": {"300 K": [-446, -267, -160, -81], "600 K": [-654, -458, -279, -135], "900 K": [-644, -536, -344, -168]}, "seebeck_coefficient_with_scattering_by_density_of_states_microvolt_per_K": {"300 K": [-332, -145, 9, -21], "600 K": [-485, -288, -107, -42], "900 K": [-533, -382, -193, -80]}, "seebeck_coefficient_by_axis_microvolt_per_K": {"a": {"300 K": [-450, -272, -161, -72], "600 K": [-648, -453, -272, -124], "900 K": [-618, -527, -334, -158]}, "c": {"300 K": [-444, -265, -159, -86], "600 K": [-658, -462, -284, -141], "900 K": [-660, -542, -349, -173]}}, "conductivity_over_relaxation_time_1e18_per_ohm_m_s": {"300 K": [0.057, 0.52, 3.5, 20], "600 K": [0.028, 0.28, 2.5, 19], "900 K": [0.024, 0.22, 2.1, 18]}, "conductivity_over_relaxation_time_by_axis_1e18_per_ohm_m_s": {"a": {"300 K": [0.032, 0.29, 2.1, 11], "600 K": [0.016, 0.16, 1.4, 10], "900 K": [0.013, 0.12, 1.1, 9.3]}, "c": {"300 K": [0.11, 0.98, 6.5, 39], "600 K": [0.053, 0.52, 4.8, 37], "900 K": [0.046, 0.41, 4.0, 35]}}, "undoped_seebeck_coefficient_microvolt_per_K": {"600 K": -51, "900 K": -24}, "undoped_seebeck_coefficient_with_scattering_by_density_of_states_microvolt_per_K": {"600 K": -450, "900 K": -195}, "undoped_seebeck_coefficient_by_axis_microvolt_per_K": {"a": {"600 K": 77, "900 K": 61}, "c": {"600 K": -145, "900 K": -81}}, "undoped_conductivity_over_relaxation_time_1e18_per_ohm_m_s": {"600 K": 0.00015, "900 K": 0.011}, "undoped_conductivity_over_relaxation_time_by_axis_1e18_per_ohm_m_s": {"a": {"600 K": 9.2e-05, "900 K": 0.0064}, "c": {"600 K": 0.00026, "900 K": 0.019}}, "undoped_carriers_of_each_sign_per_cm3": {"600 K": 2700000000000000.0, "900 K": 2.5e+17}, "fermi_level_above_the_conduction_band_bottom_eV": {"300 K": [-0.06, 0.0, 0.08, 0.19], "600 K": [-0.23, -0.11, 0.01, 0.17], "900 K": [-0.43, -0.25, -0.07, 0.14]}, "conductivity_mass_in_electron_masses": {"300 K": [0.5, 0.54, 0.8, 1.4], "600 K": [1.0, 1.0, 1.1, 1.5], "900 K": [1.3, 1.3, 1.4, 1.6]}, "seebeck_mass_in_electron_masses": {"300 K": [0.69, 0.78, 1.4, 2.8], "600 K": [1.7, 1.8, 2.0, 2.6], "900 K": [2.2, 2.2, 2.2, 2.4]}, "highest_power_factor_over_relaxation_time_1e10_W_per_m_K2_s": {"300 K": 14, "600 K": 35, "900 K": 50}, "doping_at_that_power_factor_per_cm3": {"300 K": 8e+20, "600 K": 9e+20, "900 K": 1e+21}, "seebeck_coefficient_at_that_power_factor_microvolt_per_K": {"300 K": -90, "600 K": -139, "900 K": -168}, "with_a_coefficient_of_at_least_100_microvolt_per_K": {"highest_power_factor_over_relaxation_time_1e10_W_per_m_K2_s": {"300 K": 13}, "doping_at_that_power_factor_per_cm3": {"300 K": 6e+20}, "seebeck_coefficient_at_that_power_factor_microvolt_per_K": {"300 K": -101}}, "gap_of_these_bands_eV": 1.09}, "structure": {"origin_choice": 2, "cell": {"a": 7.915, "c": 5.811}, "sites": [["Cu", "8c", 0, 0, 0], ["N", "8d", 0, 0, 0.5], ["N", "16h", 0, 0.0653, 0.6824]], "relaxed_in": "r²SCAN+rVV10", "starting_structure": "a calculated one from the Materials Project"}, "ground_state": {"method": "r²SCAN+rVV10", "program": "dft", "energy_above_hull_meV_per_atom": 598, "magnetic_order": "none"}, "notes_on_the_results": {"notes": ["The undoped crystal's own electrons and holes change the coefficient by 10 μV/K or more up to 10¹⁸ per cm³ at 900 K, and the second set's often at heavier doping and lower temperature too. Those values hang on the gap, and on giving electrons and holes the same relaxation time. r²SCAN usually makes a gap too narrow. HSE06 gives these bands a gap of 2.03 eV.", "The bands have a gap of 1.09 eV, against a gap of 1.10 eV without spin–orbit coupling.", "Within 0.3 eV of their bottom, the conduction bands have minima at Γ (one valley) and at a point near k = (0, 0, 0.55) (2 valleys, 0.09 eV higher). Here k is in the reciprocal axes of the conventional cell. Valleys with a barrier of under 15 meV between them count as one.", "The undoped values hang on the gap, and the coefficient above all on the assumption that electrons and holes have the same relaxation time. At 600 K they hold only for a perfect crystal, since a real one's defects can outnumber so few carriers. At 600 K the coefficient can be tens of μV/K off, since the sums count no state over 18 kT from the Fermi level. At 300 K the gap is too wide for the sums to give them.", "The highest power factor is sought among the dopings of 10¹⁷ to 10²¹ per cm³ that give the coefficient the carriers' own sign, and leave the Fermi level within 0.5 eV of the gap. At 900 K it is still rising at one of those limits. At 300 K its coefficient is under 100 μV/K in size, so the carriers' own conduction of heat would leave a poor thermoelectric.", "The remaining notes are on the crystal's structure and ground state.", "The crystal's relaxation began in space group I4_1/a with 16 atoms in the primitive cell, and ended within 0.03 Å of the higher symmetry of space group I4_1/amd.", "The crystal's strongest bonds, judged by their lengths, formed chains before its relaxation, and now form a three-dimensional network.", "At its size, the gap in r²SCAN+rVV10 is typically 20 to 40% too narrow, by our tests, and can be under half the real one."], "on_the_method": {"known_error": "In our only tests with gaps over 1 eV in r²SCAN, on three oxides and TiCoSb, whose gaps reach 2.2 eV, it fell short of all 14 measured coefficients, typically by a third."}}, "run_times": {"this_property": ["r²SCAN single point, 2 runs (16 atoms): 5 s (45 k-points) and 14 s (256 k-points) on 4 vCPUs (Intel Xeon).", "r²SCAN single point with band energies, 2 runs (16 atoms, 45 k-points): 4 s (bands at 3 k-points) and 13 s (bands at 60 k-points) on 4 vCPUs (AMD EPYC 9R45).", "r²SCAN+SOC single point with band energies, 3 runs (16 atoms, 45 k-points): from 10 s (bands at 25 k-points) to 22 s (bands at 123 k-points) on 16 vCPUs (AMD EPYC), summing to 43 s.", "BoltzTraP2, band interpolation and Boltzmann transport (16 atoms, 12 bands, 148 irreducible k-points): 5 s on 4 vCPUs (Intel Xeon).", "BoltzTraP2, band interpolation and search for valleys (16 atoms, 12 bands, 148 irreducible k-points): 2 s on 4 vCPUs (Intel Xeon).", "Together these used 14 vCPU-minutes."]}}